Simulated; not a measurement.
{"material": "amorphous Si₅₂La₂₅Zr₂₃ oxide", "nominal_atomic_percent": {"La": 8.7, "O": 65.22, "Si": 18.09, "Zr": 8.0}, "how_its_cells_were_made": "The learned potential PET-MAD-S 1.6 cooled 6 melts of about 100 atoms (starting temperature 4100 to 4300 K) at 90 to 94 K/ps, with its pressure corrected to DFT's, to 45% of their starting temperature, and then to 300 K in a few ps. VASP, in r²SCAN+rVV10 without spin, then relaxed each glass's atoms and volume at 0 K. Springs kept the hot anions from pairing. So fast a quench leaves more disorder than a real glass has, and the composition may really crystallise or unmix.", "cell": "Number 1 of 6. One cell's values scatter about the glass's.", "atoms_in_the_cell": {"La": 8, "O": 64, "Si": 18, "Zr": 8}, "structure": {"method": "A learned potential's quench, last relaxed in r²SCAN+rVV10 by our DFT code.", "cubic_cell_side_angstrom": 10.954, "positions_angstrom": {"La": [[9.52, 6.3, 6.79], [9.53, 3.09, 8.61], [4.68, 3.67, 6.16], [3.9, 7.4, 4.12], [0.07, 1.68, 3.21], [7.28, 0.6, 4.19], [6.48, 8.09, 0.92], [1.96, 7.53, 0.91]], "O": [[0.79, 8.78, 3.42], [10.19, 10.92, 0.9], [8.7, 1.96, 10.69], [0.18, 8.59, 0.11], [5.6, 3.87, 8.21], [4.77, 4.9, 10.67], [4.48, 0.39, 3.05], [0.07, 1.29, 7.65], [4.62, 6.78, 1.81], [4.57, 6.47, 7.12], [7.42, 4.6, 10.1], [9.91, 4.82, 4.79], [2.18, 10.52, 6.92], [7.4, 4.33, 4.52], [9.05, 2.21, 4.72], [10.16, 10.37, 9.31], [7.11, 6.69, 3.2], [2.28, 4.95, 0.51], [10.41, 9.64, 6.77], [2.07, 0.41, 2.16], [5.18, 8.74, 5.69], [6.06, 2.72, 10.61], [2.58, 3.21, 7.45], [1.31, 2.39, 0.7], [2.74, 5.42, 5.76], [6.94, 9.25, 3.53], [5.68, 2.29, 4.3], [4.54, 9.43, 8.14], [6.32, 0.66, 8.96], [0.3, 3.98, 2.77], [7.53, 7.43, 5.71], [8.52, 3.93, 6.77], [2.95, 8.18, 9.98], [5.06, 5.31, 4.22], [3.4, 9.01, 2.19], [2.39, 5.78, 3.12], [5.59, 7.66, 9.56], [0.68, 0.35, 4.94], [0.3, 4.46, 7.02], [2.43, 7.92, 6.39], [10.63, 6.49, 2.38], [2.97, 9.92, 4.52], [8.15, 7.01, 10.86], [2.2, 5.83, 8.25], [3.78, 3.03, 2.51], [9.61, 5.48, 9.03], [3.74, 1.39, 6.0], [8.73, 4.52, 2.03], [4.94, 9.75, 10.8], [7.53, 6.51, 8.2], [6.15, 1.71, 1.86], [10.67, 4.59, 0.41], [0.28, 6.96, 5.04], [7.36, 9.36, 7.89], [7.48, 10.65, 0.58], [3.72, 1.26, 0.15], [8.61, 0.65, 7.58], [1.01, 3.7, 9.41], [6.18, 4.45, 2.09], [6.26, 0.29, 6.36], [1.47, 10.92, 10.57], [1.46, 2.91, 4.82], [9.22, 8.17, 3.87], [8.66, 1.54, 2.17]], "Si": [[7.63, 7.94, 4.18], [4.9, 1.98, 2.92], [1.57, 4.35, 8.0], [7.1, 10.93, 7.73], [8.19, 6.02, 9.62], [3.17, 10.38, 2.96], [10.69, 7.58, 3.62], [0.06, 10.1, 10.65], [4.38, 8.75, 9.62], [8.77, 3.73, 5.17], [8.75, 0.67, 0.76], [6.5, 5.19, 3.52], [2.97, 6.51, 6.98], [1.16, 3.91, 0.06], [5.8, 4.1, 9.75], [10.1, 10.89, 7.77], [10.26, 4.95, 1.95], [2.22, 1.01, 0.59]], "Zr": [[1.13, 4.87, 4.54], [7.53, 3.2, 1.12], [4.18, 10.35, 6.35], [5.67, 0.68, 10.83], [4.03, 4.91, 1.64], [1.76, 1.55, 6.35], [6.12, 7.83, 7.43], [1.1, 9.38, 5.57]]}}, "density": {"method": "The volume that VASP's r²SCAN+rVV10 gave after the learned potential's quench.", "known_error": "It was 4% from the measured density (root mean square) in 45 oxide glasses and dense films.", "g_per_cm3": 4.26}, "thermal_conductivity": {"method": "Calculated by the harmonic theory of Allen and Feldman, in r²SCAN+rVV10 without spin, by our plane-wave PAW DFT code. That relaxed the cell's atoms again at its volume, to 0.003 eV/Å, and found its force constants by perturbation theory, at 500 eV and Γ. They were interpolated to 4×4×4 wavevectors, with the long-ranged forces of the Born charges. A mode's diffusivity sums its couplings to the others by the heat flux, and we gave that sum's delta function a Gaussian's standard deviation of 1.3 meV, which is four spacings of the lower half of the modes. The modes have Bose–Einstein statistics, and the structure is frozen at every temperature. Anharmonicity, the long free paths of sound waves, any electrons' heat and a film's interfaces are left out.", "known_error": "It usually reads low, and it failed its check on films. For about 55 bulk oxide glasses at room temperature, it gave a median 0.8 of the measured value, and 0.65 to 1.1 for eight in ten. About a quarter of those were measured as diffusivities, which we multiplied by our own heat capacities. For 19 oxide and nitride films the median was 0.8 too, but that range was 0.5 to 1.6, and it predicted the changes between one laboratory's films no better than assuming none. In–Zn and In–Ga–Zn oxides read 0.45 to 0.75, and no oxide of Hf or Zr could be checked. Other temperatures are nearly unchecked, and the cold values can be much lower still, as Si₃N₄'s was at 100 K.", "at_300_k_w_per_m_k": 0.742, "along_x_y_and_z_at_300_k_w_per_m_k": [0.794, 0.735, 0.698], "by_temperature_w_per_m_k": {"100 K": 0.38, "150 K": 0.523, "200 K": 0.622, "250 K": 0.691, "300 K": 0.742, "400 K": 0.81, "500 K": 0.851, "600 K": 0.877}}, "dielectric_response": {"method": "Perturbation theory in r²SCAN+rVV10 by our DFT code, on a shifted 2×2×2 mesh, with the ions' part from the harmonic modes at Γ. One soft mode can dominate that part in a cell.", "known_error": "These weren't themselves checked against measurements. In 356 oxide cells both constants were a median 2% above those of a method in VASP, whose static constant erred by about 25% against measured oxides. That one was 1.6 to 1.8 times too high for five of nine films with much La or Zr, and only 0.4 to 0.6 of the four highest measured constants, those of Nb₂O₅, SrTa₂O₆, LaLuO₃ and a bismuth borate.", "electronic_dielectric_constant": 3.3, "static_dielectric_constant": 12.5, "mean_born_charges_e": {"La": 4.07, "O": -2.07, "Si": 3.4, "Zr": 4.81}}, "run_times": ["r²SCAN+rVV10 relaxation, perturbation theory with a field and Allen–Feldman sums in our DFT code (98 atoms): 500 s on 16 vCPUs (AMD EPYC)."]}